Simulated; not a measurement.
{"formula": "Co2InGa", "space_group": "P4/mmm", "property": "orbital make-up of the electronic states", "method": {"name": "r²SCAN, with Löwdin's projections of the states", "program": "our DFT code", "known_error": "In our tests on 61 crystals, our DFT code and VASP agreed within 0.05 eV on a centre and 1 point on a share nine times in ten, but another choice of orbitals often changes a share by 10 to 60% of itself, and typically moves a centre by 0.1 eV, or by 0.3 for an early metal's d and 0.7 for a metal's p."}, "notes": ["Our DFT code projects the states on free atoms' orbitals, made orthogonal by Löwdin's method, and our own script averages over energy, so counts and shares are approximate.", "A shell's centre is the mean energy of the middle 80% of its filled states, over all its element's atoms, and its marks are the means around their 10% and 90% points. Its count includes its share of the bonds, so a formally empty shell has one too.", "Energies are from the Fermi level, and states are counted down to −12 eV, or −17 for In 5s, In 5p, Ga 4s and Ga 4p. A shell may have gaps between its marks, so its centre is a mean and needn't be a level. Weight in a distant band can pull a mark far out, and the centre too.", "Densities of states are of both spins, and are converged to about 5%, except beside narrow peaks and in dips. Those at the Fermi level are averaged over about 0.1 eV, so beside a steep edge they take in its tail.", "The rest of the states lies in shells that aren't named, such as most elements' outer s, or in no orbital, as between the atoms. Most metals' empty p shells aren't projected on, so their neighbours' counts and shares take in part of that weight.", "These states are calculated without spin–orbit coupling, which would split In 5p.", "The remaining notes are on the crystal's structure and ground state.", "r²SCAN puts the magnetic metals Cr, Fe and Co too low in energy beside many of their compounds, so one that has been made can seem unstable, most of all where that element is among its competing phases.", "r²SCAN can give a metal moments that are too large, or that the real one lacks, and can choose the wrong order."], "caution": "The crystal's structure or ground state is in some doubt; see the notes after the results.", "values": {"filled_shells": {"Co 3d": {"electrons_per_atom": 8.0, "centre_eV": -1.88, "lower_mark_eV": -3.7, "upper_mark_eV": -0.7}, "In 5s": {"electrons_per_atom": 1.0, "centre_eV": -6.96, "lower_mark_eV": -10.2, "upper_mark_eV": -3.6}, "In 5p": {"electrons_per_atom": 2.3, "centre_eV": -4.37, "lower_mark_eV": -8.9, "upper_mark_eV": -1.3}, "Ga 4s": {"electrons_per_atom": 1.1, "centre_eV": -7.52, "lower_mark_eV": -10.4, "upper_mark_eV": -3.9}, "Ga 4p": {"electrons_per_atom": 2.4, "centre_eV": -4.3, "lower_mark_eV": -8.6, "upper_mark_eV": -1.3}}, "states_at_the_fermi_level_per_eV_per_atom": 0.43, "mean_states_per_eV_per_atom_in_ranges_from_the_fermi_level": {"−1.5 to 0 eV": 1.2, "−0.3 to 0 eV": 0.4, "0 to 0.3 eV": 0.39, "0 to 1.5 eV": 0.51}, "shares_at_the_fermi_level_percent": {"Co 3d": 77, "In 5p": 9, "Ga 4p": 6, "In 5s": 1, "Ga 4s": 1, "the rest": 6}, "states_at_the_fermi_level_per_eV_per_atom_of_its_element": {"Co 3d": 0.66, "In 5s": 0.016, "In 5p": 0.16, "Ga 4s": 0.016, "Ga 4p": 0.11}}, "structure": {"cell": {"a": 2.983, "c": 6.074}, "sites": [["Co", "2g", 0, 0, 0.2788], ["In", "1c", 0.5, 0.5, 0], ["Ga", "1d", 0.5, 0.5, 0.5]], "relaxed_in": "r²SCAN", "starting_structure": "a calculated one from the Alexandria database"}, "ground_state": {"method": "r²SCAN", "program": "our DFT code", "energy_above_hull_meV_per_atom": 121, "magnetic_order": "antiferromagnetic"}, "notes_on_the_results": {"notes": ["Within 1.5 eV of the Fermi level the density of states, per eV and atom and averaged over about 0.1 eV, is highest (2.45) at −0.95 eV. It stays above half of that from −2.18 to −0.73 eV, which reaches beyond those 1.5 eV. Within 1.5 eV of the Fermi level it is lowest (0.30) at the upper end of that range.", "The remaining notes are on the crystal's structure and ground state.", "In its magnetic order, a distortion strains the crystal by up to 2.0%, which is averaged out in the structure that is given."]}, "run_times": {"this_property": ["Our DFT code, r²SCAN single point with density of states (8 atoms, 588 k-points, 3,718-point k-mesh for the density of states, spin-polarised): 92 s on 16 vCPUs (Intel Xeon)."]}}